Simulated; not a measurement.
{"formula": "W2RhB2", "space_group": "P4/mbm", "property": "electric field gradients and quadrupole couplings", "method": {"name": "r²SCAN", "program": "dft", "known_error": "In our tests on 74 crystals, 83 quadrupole couplings of various elements lay typically 10% from the measured ones, and within 25% four times in five, though small ones can be far off."}, "notes": ["The gradients are for atoms at rest. Vzz is the tensor's principal value of largest size. A coupling is the size of eQVzz/h, for the isotope's tabulated quadrupole moment Q (Stone, IAEA, INDC(NDS)-0833, 2021).", "Spin–orbit coupling is left out, which can move the gradients at and beside W. In our tests it moved some heavy elements' by next to nothing, and Bi's in Bi₂Se₃ by over half.", "We haven't compared a gradient at W with measurement, so the known error doesn't cover it."], "caution": "Some of these results are doubtful; see the notes after them.", "structure": {"cell": {"a": 5.536, "c": 3.635}, "sites": [["W", "4g", 0.1697, 0.6697, 0], ["Rh", "2b", 0, 0, 0.5], ["B", "4h", 0.385, 0.885, 0.5]], "relaxed_in": "r²SCAN", "starting_structure": "a calculated one from the Alexandria database"}, "values": {"sites": {"W": {"Vzz_1e21_V_per_m2": 16.9, "asymmetry": 0.26}, "Rh": {"Vzz_1e21_V_per_m2": -2.89, "asymmetry": 0.0}, "B": {"Vzz_1e21_V_per_m2": 0.06, "asymmetry": 0.96, "Vzz_axis": "at right angles to c (towards a neighbouring B)", "isotope": "11B", "quadrupole_coupling_size_MHz": 0.061, "highest_NQR_line_MHz": 0.035}}}, "ground_state": {"method": "r²SCAN", "program": "dft", "energy_above_hull_meV_per_atom": 83, "magnetic_order": "none"}, "notes_on_the_results": {"notes": ["By Löwdin's projections, B's p orbital along the axis of Vzz holds 0.86 electrons, and the two across it 0.93 each on average. These counts move charge from anions to cations, so they compare only between sites with like neighbours, and to about 0.03 electron. In our tests an imbalance of under 0.2 electron followed the gradient poorly.", "At W and Rh, a coarser mesh of k-points may change the gradient by up to a quarter, or by 0.04 × 10²¹ V/m² where it is small.", "Where the asymmetry is near 1, Vzz's sign and axis say little.", "The remaining notes are on the crystal's structure and ground state.", "Another structure of this formula, one built by analogy with a form of W₂CoB₂, in space group Immm, lies 73 meV per atom below the crystal."]}, "run_times": {"this_property": ["r²SCAN single point with electric field gradients (10 atoms, 3,630 k-points): 8 s on 16 vCPUs (AMD EPYC).", "r²SCAN single point with electric field gradients (10 atoms, 1,536 k-points): 36 s on 4 vCPUs (Intel Xeon).", "r²SCAN single point (10 atoms, 784 k-points): 29 s on 4 vCPUs (Intel Xeon).", "Together these used 6.5 vCPU-minutes."]}}